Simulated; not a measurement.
{"formula": "Tl3CuMn2Cl9", "space_group": "C2/m", "property": "altermagnetism and spin splitting", "method": {"name": "r²SCAN+U (U = 1.7 eV on Mn)", "program": "dft", "known_error": "Its classing of a given order agreed with a second analysis for all 137 antiferromagnets in our tests, so it is as sure as the calculated order and structure."}, "notes": ["In the calculated order, spins are opposed in all of the Mn–Mn pairs at 5.01 Å and in none at 5.07 Å. The real crystal's pattern can be another.", "The values leave out spin–orbit coupling.", "The remaining notes are on the crystal's structure and ground state.", "r²SCAN binds monovalent Cu in halides too weakly against divalent Cu and the metal, by 0.3 to 0.5 eV for each Cu atom in our tests against measurement. So it makes the real CuCl, CuBr and CuI unstable, and halides with less Cu too stable.", "r²SCAN+U can choose the wrong magnetic order, or give one to a crystal that really has none."], "caution": "The crystal's structure or ground state is in some doubt; see the notes after the results.", "values": {"is_altermagnet": false, "largest_spin_moment_within_a_sphere_μB": 4.36}, "structure": {"cell": {"a": 12.395, "b": 6.926, "c": 8.608, "beta": 92.08}, "sites": [["Tl", "2a", 0, 0, 0], ["Tl", "4i", 0.3283, 0, 0.6676], ["Cu", "2c", 0, 0, 0.5], ["Mn", "4i", 0.3386, 0, 0.1722], ["Cl", "2b", 0, 0.5, 0], ["Cl", "4e", 0.25, 0.25, 0], ["Cl", "4i", 0.1885, 0, 0.3452], ["Cl", "8j", 0.067, 0.2381, 0.6685]], "relaxed_in": "r²SCAN+U (U = 1.7 eV on Mn)", "starting_structure": "a calculated one from the Alexandria database"}, "ground_state": {"method": "r²SCAN+U", "program": "dft", "energy_above_hull_meV_per_atom": 19, "magnetic_order": "antiferromagnetic"}, "notes_on_the_results": {"notes": ["It isn't an altermagnet, since a translation takes one spin's atoms to the other's, which makes the two spins' bands the same at every k-point. None of the orders that were searched is one.", "The remaining notes are on the crystal's structure and ground state.", "The crystal's relaxation began in space group P-3m1 with 15 atoms in the primitive cell, and didn't keep that symmetry.", "Against the structure on which the magnetic orders were first compared, the lowest one's relaxation strains the crystal by up to 3.3% and shifts atoms by up to 0.30 Å.", "The ground state's band edges weren't searched for again with spin–orbit coupling, so its gap with that may be too wide.", "The crystal has moments on Cu, which has no U, and in our tests on such compounds the gap in r²SCAN+U was typically a third of HSE06's."]}}